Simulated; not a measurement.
{"formula": "SrPdF6", "space_group": "R-3", "property": "infrared spectrum", "method": {"name": "r²SCAN, from the harmonic vibrations at Γ and the Born charges", "program": "dft", "known_error": "In our tests of r²SCAN on 200 measured infrared and Raman lines of 41 crystals, half of the frequencies were within 1.6% and nine in ten within 7%, soft ones worst, but no intensity was compared with a measurement."}, "notes": ["By symmetry, the optical modes are 3Ag + 3Eg, seen in Raman spectra alone; and 4Au + 4Eu, seen in infrared spectra alone.", "Only a few kinds of bond are examined in naming a mode's motion, so it may also stretch others.", "The lines are at their harmonic, transverse frequencies. Stability away from Γ wasn't calculated. Intensities are areas, averaged over directions and for a mole of the formula as it's written. A relative one has the largest as 100, and is null where symmetry forbids the line. Brackets give the direction of the field that is absorbed. Only the main shares of the kinetic energy are given.", "The remaining notes are on the crystal's structure and ground state.", "In our tests on compounds of Rh, Ir, Pd, Pt or Au with oxygen or a halogen, the gap in r²SCAN was typically 30 to 50% narrower than HSE06's, which may itself be too wide."], "caution": "The crystal's structure or ground state is in some doubt; see the notes after the results.", "structure": {"cell": {"a": 5.281, "c": 15.099}, "sites": [["Sr", "3a", 0, 0, 0], ["Pd", "3b", 0, 0, 0.5], ["F", "18f", 0.0352, 0.3088, 0.4254]], "relaxed_in": "r²SCAN", "starting_structure": "a calculated one, made by putting other elements into a structure from the Materials Project or the Crystallography Open Database and relaxing it with the learned potential PET-OMat"}, "values": {"infrared_active_lines": 8, "strongest_line_cm-1": 578, "its_intensity_km_per_mol": 820, "total_intensity_km_per_mol": 1694, "highest_polar_longitudinal_frequency_cm-1": 653, "lines": [{"frequency_cm-1": 100, "symmetry": "Eg", "relative_intensity": null, "raman_active": true, "kinetic_energy": "F 100%", "motion": "turns PdF₆ groups"}, {"frequency_cm-1": 125, "symmetry": "Au (∥ c)", "relative_intensity": 11, "raman_active": false, "kinetic_energy": "Sr 60%, F 31%"}, {"frequency_cm-1": 129, "symmetry": "Eu (⊥ c)", "relative_intensity": 19, "raman_active": false, "kinetic_energy": "Sr 65%, F 22%"}, {"frequency_cm-1": 159, "symmetry": "Ag", "relative_intensity": null, "raman_active": true, "kinetic_energy": "F 100%", "motion": "turns PdF₆ groups"}, {"frequency_cm-1": 221, "symmetry": "Eu (⊥ c)", "relative_intensity": 1, "raman_active": false, "kinetic_energy": "F 90%", "motion": "bends PdF₆ groups"}, {"frequency_cm-1": 238, "symmetry": "Ag", "relative_intensity": null, "raman_active": true, "kinetic_energy": "F 100%", "motion": "bends PdF₆ groups"}, {"frequency_cm-1": 247, "symmetry": "Eg", "relative_intensity": null, "raman_active": true, "kinetic_energy": "F 100%", "motion": "bends PdF₆ groups"}, {"frequency_cm-1": 269, "symmetry": "Au (∥ c)", "relative_intensity": 7, "raman_active": false, "kinetic_energy": "F 80%", "motion": "bends PdF₆ groups"}, {"frequency_cm-1": 281, "symmetry": "Au (∥ c)", "relative_intensity": 3, "raman_active": false, "kinetic_energy": "F 83%, Pd 17%", "motion": "bends PdF₆ groups"}, {"frequency_cm-1": 305, "symmetry": "Eu (⊥ c)", "relative_intensity": 11, "raman_active": false, "kinetic_energy": "F 82%", "motion": "bends PdF₆ groups"}, {"frequency_cm-1": 557, "symmetry": "Eg", "relative_intensity": null, "raman_active": true, "kinetic_energy": "F 100%", "motion": "stretches Pd–F antisymmetrically"}, {"frequency_cm-1": 578, "symmetry": "Eu (⊥ c)", "relative_intensity": 100, "raman_active": false, "kinetic_energy": "F 69%, Pd 31%", "motion": "stretches Pd–F antisymmetrically"}, {"frequency_cm-1": 582, "symmetry": "Ag", "relative_intensity": null, "raman_active": true, "kinetic_energy": "F 100%", "motion": "stretches Pd–F symmetrically"}, {"frequency_cm-1": 590, "symmetry": "Au (∥ c)", "relative_intensity": 55, "raman_active": false, "kinetic_energy": "F 68%, Pd 32%", "motion": "stretches Pd–F antisymmetrically"}]}, "ground_state": {"method": "r²SCAN", "program": "dft", "energy_above_hull_meV_per_atom": 37, "magnetic_order": "none"}, "notes_on_the_results": {"notes": ["The Born charges, as means over directions and each element's atoms, are 2.71 for Sr, 2.89 for Pd and −0.93 for F. A line's dipole needn't follow from the mean Born charges, since their principal values run from −1.87 to −0.40 for F.", "The remaining notes are on the crystal's structure and ground state.", "The crystal lies 37 meV per atom above another structure of this formula, one built by analogy with a form of BaIrF₆, in space group R-3 too but with its atoms arranged differently."]}, "run_times": {"this_property": ["r²SCAN DFPT Γ-point phonons, permittivity and Born charges with their ground state (8 atoms, 5×5×5 k-mesh, further k-points of its own for the field's response): 16 s on 16 vCPUs (AMD EPYC)."]}}